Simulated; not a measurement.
{"formula": "Sr2Ca2Zn3", "space_group": "R-3m", "property": "orbital make-up of the electronic states", "method": {"name": "r²SCAN, with Löwdin's projections of the states", "program": "our DFT code", "known_error": "In our tests on 61 crystals, our DFT code and VASP agreed within 0.05 eV on a centre and 1 point on a share nine times in ten, but another choice of orbitals often changes a share by 10 to 60% of itself, and typically moves a centre by 0.1 eV, or by 0.3 for an early metal's d and 0.7 for a metal's p."}, "notes": ["Our DFT code projects the states on free atoms' orbitals, made orthogonal by Löwdin's method, and our own script averages over energy, so counts and shares are approximate.", "A shell's centre is the mean energy of the middle 80% of its filled states, over all its element's atoms, and its marks are the means around their 10% and 90% points. Its count includes its share of the bonds, so a formally empty shell has one too.", "In our tests against measurement (in arXiv:1505.05245 and arXiv:2007.11150), r²SCAN put the d states of Zn and Cd 1.6 to 3.2 eV too high.", "Energies are from the Fermi level, and states are counted down to −17 eV. A shell may have gaps between its marks, so its centre is a mean and needn't be a level. Weight in a distant band can pull a mark far out, and the centre too.", "Densities of states are of both spins, and are converged to about 5%, except beside narrow peaks and in dips. Those at the Fermi level are averaged over about 0.1 eV, so beside a steep edge they take in its tail.", "The rest of the states lies in shells that aren't named, such as most elements' outer s, or in no orbital, as between the atoms. Most metals' empty p shells aren't projected on, so their neighbours' counts and shares take in part of that weight.", "The empty d shells of Sr and Ca are projected on for the shares, and not for the counts.", "The d shells of Sr and Ca are wide enough to take in part of the neighbours' states, so their weight at the Fermi level can be too high."], "values": {"filled_shells": {"Zn 3d": {"electrons_per_atom": 10.0, "centre_eV": -7.21, "lower_mark_eV": -7.3, "upper_mark_eV": -7.0}}, "states_at_the_fermi_level_per_eV_per_atom": 0.58, "mean_states_per_eV_per_atom_in_ranges_from_the_fermi_level": {"−1.5 to 0 eV": 0.61, "−0.3 to 0 eV": 0.62, "0 to 0.3 eV": 0.83, "0 to 1.5 eV": 0.62}, "shares_at_the_fermi_level_percent": {"Sr 4d": 37, "Ca 3d": 24, "the rest": 38}, "states_at_the_fermi_level_per_eV_per_atom_of_its_element": {"Sr 4d": 0.75, "Ca 3d": 0.48, "Zn 3d": 0.004}}, "structure": {"cell": {"a": 5.252, "c": 26.911}, "sites": [["Sr", "6c", 0, 0, 0.1222], ["Ca", "6c", 0, 0, 0.3708], ["Zn", "3a", 0, 0, 0], ["Zn", "6c", 0, 0, 0.2567]], "relaxed_in": "r²SCAN", "starting_structure": "a calculated one from the Alexandria database"}, "ground_state": {"method": "r²SCAN", "program": "our DFT code", "energy_above_hull_meV_per_atom": 68, "magnetic_order": "none"}, "notes_on_the_results": {"notes": ["Within 1.5 eV of the Fermi level the density of states, per eV and atom and averaged over about 0.1 eV, is highest (1.13) at −0.45 eV. It stays above half of that from −0.72 to −0.12 eV. Within 1.5 eV of the Fermi level it is lowest (0.33) at the lower end of that range."]}, "run_times": {"this_property": ["Our DFT code, r²SCAN single point with density of states, 2 runs (7 atoms, 8×8×8 k-mesh, 15×15×15 k-mesh for the density of states): 16 to 44 s each on 16 vCPUs.", "Of these, the runs added for the analysis of the shells (methods run: r²SCAN) used 4.3 vCPU-minutes.", "Of these, the runs added for the analysis of the Fermi level (methods run: r²SCAN) used 12 vCPU-minutes.", "A calculation may also rest on runs that weren't added for it."]}}